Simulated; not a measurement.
{"formula": "BaCuN", "space_group": "C2/c", "property": "plasma frequency and Fermi velocity", "method": {"name": "r²SCAN", "program": "The DFT code and BoltzTraP2 26.3.1", "known_error": "In our tests on 28 metals, its plasma frequencies missed the measured ones by 13% in the median and were mostly too high, most of all in the magnets Fe and FeSn, at 1.7 and 2.6 times the measured."}, "notes": ["BoltzTraP2 interpolated the bands from 10362 irreducible k-points. The sums over the Fermi surface are at 300 K, without spin–orbit coupling. The plasma frequency is Drude's, unscreened. All electrons are taken to have one mean free path λ, which isn't calculated. Correlations that make electrons heavier are left out."], "caution": "Some of these results are doubtful; see the notes after them.", "structure": {"cell": {"a": 14.402, "b": 5.574, "c": 9.494, "beta": 102.79}, "sites": [["Ba", "4e", 0, 0.2827, 0.25], ["Ba", "8f", 0.1684, 0.2383, 0.6292], ["Cu", "4c", 0.25, 0.25, 0], ["Cu", "8f", 0.0743, 0.2315, 0.9413], ["N", "4a", 0, 0, 0], ["N", "8f", 0.1587, 0.457, 0.8942]], "relaxed_in": "r²SCAN", "starting_structure": "a measured one from the Crystallography Open Database"}, "values": {"plasma_frequency_eV": 0.31, "rms_fermi_velocity_1e5_m_per_s": 1.91, "resistivity_times_mean_free_path_1e-16_ohm_m2": null, "lowest_plasma_frequency_eV": 0.22, "highest_plasma_frequency_eV": 0.36, "resistivity_times_mean_free_path_along_best_axis_1e-16_ohm_m2": 830, "resistivity_times_mean_free_path_along_worst_axis_1e-16_ohm_m2": null}, "ground_state": {"method": "r²SCAN", "program": "dft", "energy_above_hull_meV_per_atom": 0, "magnetic_order": "none"}, "notes_on_the_results": {"notes": ["The plasma frequency is 0.36 eV at 8° from the normal to the bc plane, 0.32 at 8° from c and 0.22 along b, with a root mean square of 0.31. On their own k-mesh, these sums have 0.020 states per eV and atom at the Fermi level.", "The resistivity times λ is 830 × 10⁻¹⁶ Ω m² at 20° from [101], 1100 at 4° from [10−1] and 2200 along b, with a harmonic mean of 1200. A product of over 999 isn't given as a value, since it is only rough, and the k-mesh's noise can make it far too low.", "In this method it has few carriers, whose number rests on a slight overlap of the bands, so these figures are only rough.", "The remaining notes are on the crystal's structure and ground state.", "The ground state's bands, in r²SCAN, touch or overlap only slightly, and that functional can close a real gap."]}, "run_times": {"this_property": ["r²SCAN single point with band energies, 27 runs (18 atoms, 162 k-points): from 19 s (bands at 58 k-points) to 85 s (bands at 863 k-points) on 16 vCPUs (AMD EPYC), summing to 25 min.", "BoltzTraP2, band interpolation and Boltzmann transport, 4 runs (18 atoms, 5 bands): from 2 s (58 irreducible k-points) to 7 s (1,214 irreducible k-points) on 4 vCPUs (AMD EPYC), summing to 14 s.", "BoltzTraP2, band interpolation and Boltzmann transport, 2 runs (18 atoms, 5 bands): 24 s (3,682 irreducible k-points) and 4.0 min (10,362 irreducible k-points) on 32 vCPUs (AMD EPYC).", "Together these used 9.1 vCPU-hours."]}}